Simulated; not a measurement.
{"formula": "AgIO3", "space_group": "Pbca", "property": "relaxed structure and ground state", "method": {"name": "revPBE+D3", "program": "dft", "in_general": "The crystal is relaxed with density functional theory in a plane-wave PAW code, using revPBE+D3, with spin. That is revPBE, a GGA functional, with the D3(BJ) correction for dispersion forces. DFT starts from a learned potential's guess (PET-MAD or PET-OMat) where that lies near the starting structure, and from the starting structure too where the guess goes far. A few collinear magnetic orders are tried wherever a moment survives, and the relaxation keeps the starting symmetry unless such an order lowers it. All this is at 0 K, for perfectly ordered crystals, without zero-point energy, spin–orbit coupling or a Hubbard U."}, "structure": {"cell": {"a": 5.49, "b": 7.425, "c": 15.256}, "sites": [["Ag", "8c", 0.2351, 0.1497, 0.2094], ["I", "8c", 0.2198, 0.6004, 0.9204], ["O", "8c", 0.015, 0.7009, 0.4174], ["O", "8c", 0.021, 0.5742, 0.0872], ["O", "8c", 0.1777, 0.1022, 0.8048]], "relaxed_in": "revPBE+D3", "starting_structure": "a calculated one from the Materials Project", "before_relaxation": {"space_group": "Pca2_1", "cell": {"a": 15.531, "b": 7.364, "c": 5.798}, "sites": [["Ag", "4a", 0.2039, 0.096, 0], ["Ag", "4a", 0.2084, 0.6339, 0.0308], ["I", "4a", 0.0837, 0.8596, 0.5249], ["I", "4a", 0.0894, 0.3648, 0.4359], ["O", "4a", 0.0824, 0.1827, 0.216], ["O", "4a", 0.0825, 0.5629, 0.2411], ["O", "4a", 0.0895, 0.0592, 0.7165], ["O", "4a", 0.0985, 0.6749, 0.7354], ["O", "4a", 0.1958, 0.867, 0.4099], ["O", "4a", 0.2065, 0.3626, 0.4809]]}}, "values": {"volume_Å3_per_atom": 15.55, "density_g_per_cm3": 6.04, "formation_energy_eV_per_atom": -0.214, "band_gap_eV": 2.31, "least_direct_gap_eV": 2.35, "magnetic_order": "none"}, "notes_on_the_results": {"notes": ["Relaxed AgIO₃: space group Pbca, 40 atoms in the primitive cell, 15.55 Å³ per atom, 6.04 g/cm³", "The crystal began in space group Pca2_1 with 40 atoms in the primitive cell, and ended within 0.03 Å of this higher symmetry.", "Neighbours: Ag has 5 O (4 at 2.36 to 2.42 and 1 at 2.95 Å) and 2 Ag at 3.01 Å [1 more O at 3.06 Å]. I has 3 O (2 at 1.85 and 1 at 1.86 Å) [IO₃ trigonal pyramid]. O1 has 1 I at 1.85 Å and 1 Ag at 2.40 Å (I–O–Ag 120°). O2 has 1 I at 1.86 Å and 1 Ag at 2.36 Å (I–O–Ag 128°). O3 has 1 I at 1.85 Å and 3 Ag (1 at 2.37, 1 at 2.42 and 1 at 2.95 Å).", "The strongest bonds, judged by their lengths, form layers, and the shortest contact between those is I–O at 2.77 Å.", "DFT ends in this structure both from the starting structure and from a learned potential's guess.", "Formation energy: −0.214 eV per atom, from fcc Ag (space group Fm-3m), solid I₂ (space group Cmce) and O₂ molecules.", "Magnetism: no moments survive from a start with parallel spins.", "Band gap (revPBE+D3): 2.31 eV, indirect, from a point near k = (0, 0.25, 0) to Γ. At their nearest, the two edges' k-points lie 0.21 Å⁻¹ apart. The least direct gap is 2.35 eV, at Γ. Here k is in the reciprocal axes of the conventional cell."]}, "run_times": {"this_calculation": ["The learned potential PET-MAD, first guess at the structure, which DFT may not use (40 atoms): 17 s on 4 vCPUs (AMD EPYC).", "revPBE+D3 single point, 2 runs (40 atoms, 18 k-points, spin-polarised): 72 to 74 s each on 4 vCPUs (AMD EPYC).", "revPBE+D3 relaxation, 5 runs (40 atoms): from 25 s (18 k-points, 3 steps) to 54 s (18 k-points, 11 steps) on 16 vCPUs, summing to 2.9 min.", "revPBE+D3 single point with band energies (40 atoms, 18 k-points, bands at 36 k-points): 47 s on 16 vCPUs (AMD EPYC).", "revPBE+D3 single point with band energies (40 atoms, 18 k-points, bands at 11 k-points): 40 s on 4 vCPUs (AMD EPYC).", "s-dftd3, D3 dispersion energies at several volumes (40 atoms): 1 s on 4 vCPUs (AMD EPYC).", "Together these used 73 vCPU-minutes."]}}